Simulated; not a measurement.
{"formula": "Pb3CdF8", "space_group": "Pm-3m", "property": "electric field gradients and quadrupole couplings", "method": {"name": "r²SCAN", "program": "dft", "known_error": "In our tests on 74 crystals, 83 quadrupole couplings of various elements lay typically 10% from the measured ones, and within 25% four times in five, though small ones can be far off."}, "notes": ["The gradients are for atoms at rest. Vzz is the tensor's principal value of largest size.", "Spin–orbit coupling is left out, which can move the gradients at and beside Pb. In our tests it moved some heavy elements' by next to nothing, and Bi's in Bi₂Se₃ by over half.", "We haven't compared a gradient at Pb with measurement, so the known error doesn't cover it.", "The remaining notes are on the crystal's structure and ground state.", "Without spin–orbit coupling, the gap in r²SCAN of a halide of Tl or Pb is typically about 10% too narrow.", "With spin–orbit coupling a gap in r²SCAN is usually too narrow, so it needn't be nearer the real one than the gap without."], "structure": {"cell": {"a": 5.782}, "sites": [["Pb", "3c", 0, 0.5, 0.5], ["Cd", "1a", 0, 0, 0], ["F", "8g", 0.2386, 0.2386, 0.2386]], "relaxed_in": "r²SCAN", "starting_structure": "a calculated one from the Alexandria database"}, "values": {"sites": {"Pb": {"Vzz_1e21_V_per_m2": 3.15, "asymmetry": 0.0}, "Cd": {"Vzz_1e21_V_per_m2": 0.0}, "F": {"Vzz_1e21_V_per_m2": 2.42, "asymmetry": 0.0, "Vzz_axis": "along ⟨111⟩ (towards a neighbouring Cd)"}}}, "ground_state": {"method": "r²SCAN", "program": "dft", "energy_above_hull_meV_per_atom": 14, "magnetic_order": "none"}, "notes_on_the_results": {"notes": ["Among the atoms of F, Vzz lies along 4 different directions.", "By Löwdin's projections, F's p orbital along the axis of Vzz holds 1.89 electrons, and the two across it 1.89 each on average. These counts move charge from anions to cations, so they compare only between sites with like neighbours, and to about 0.03 electron. In our tests an imbalance of under 0.2 electron followed the gradient poorly."]}, "run_times": {"this_property": ["r²SCAN single point with electric field gradients (12 atoms, 256 k-points): 7 s on 4 vCPUs (Intel Xeon).", "r²SCAN single point (12 atoms, 256 k-points): 9 s on 4 vCPUs (Intel Xeon).", "Together these used 64 vCPU-seconds."]}}